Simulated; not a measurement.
{"material": "amorphous C₈₁H₁₉ at 2.206 g/cm³", "nominal_atomic_percent": {"C": 81.0, "H": 19.0}, "how_its_cells_were_made": "Learned potentials (NEPs) cooled 6 melts of about 116 atoms (starting temperature 4000 K) at 35 to 560 K/ps, at the stated density. Of several coolings of each, the amorphous one of lowest energy was annealed by the learned potential PET-MAD. The amorphous ones were 6 from NEP89. VASP, in r²SCAN+rVV10 without spin, then relaxed each glass's atoms at 0 K. Springs hindered gas molecules from forming while it was hot. The density is an input. So fast a quench leaves far more dangling bonds than a real film has, and the composition may really crystallise or unmix.", "cell": "Number 6 of 6. One cell's values scatter about the glass's.", "atoms_in_the_cell": {"C": 94, "H": 22}, "structure": {"method": "A learned potential's quench, last relaxed in r²SCAN+rVV10 by our DFT code.", "cubic_cell_side_angstrom": 9.534, "positions_angstrom": {"C": [[2.24, 9.37, 2.61], [7.39, 3.28, 4.83], [6.59, 4.08, 7.69], [3.53, 6.49, 9.35], [5.07, 2.73, 8.96], [2.0, 0.91, 3.71], [7.95, 0.55, 8.27], [5.82, 8.08, 1.97], [0.9, 5.44, 8.4], [7.07, 9.08, 4.89], [6.19, 8.79, 5.98], [1.88, 3.98, 0.85], [9.04, 3.09, 1.44], [0.4, 7.74, 7.64], [4.64, 5.61, 5.52], [8.34, 8.32, 0.77], [4.86, 3.06, 5.03], [2.45, 0.92, 1.47], [4.82, 6.33, 8.5], [3.56, 6.47, 5.16], [8.53, 4.99, 3.05], [6.2, 2.75, 5.29], [7.2, 1.83, 8.31], [6.05, 6.02, 6.02], [7.31, 7.9, 4.1], [3.25, 7.69, 5.74], [7.11, 1.64, 1.75], [2.2, 3.28, 4.26], [7.3, 9.17, 9.4], [0.1, 8.97, 1.21], [0.03, 0.89, 1.32], [1.63, 2.39, 7.36], [5.3, 3.84, 8.16], [1.97, 0.04, 7.01], [2.5, 5.72, 4.47], [3.27, 5.01, 9.25], [0.08, 2.37, 4.37], [0.31, 2.18, 7.76], [2.46, 1.34, 7.04], [7.6, 3.09, 7.87], [1.82, 4.75, 9.25], [4.86, 0.56, 1.28], [8.49, 7.61, 3.5], [8.98, 3.37, 7.82], [0.82, 3.53, 4.12], [8.8, 7.09, 6.87], [6.79, 3.14, 2.03], [6.19, 8.22, 8.97], [8.83, 6.54, 2.49], [0.69, 9.23, 7.54], [0.39, 4.79, 3.69], [2.38, 7.41, 9.17], [3.44, 3.98, 0.86], [1.29, 5.89, 3.69], [6.23, 0.86, 0.68], [0.87, 6.78, 2.5], [4.69, 9.0, 2.06], [9.28, 4.8, 7.83], [8.1, 3.91, 2.02], [8.3, 5.71, 7.26], [5.75, 6.76, 2.65], [4.49, 4.45, 1.98], [5.31, 5.69, 1.63], [0.94, 3.01, 1.3], [5.94, 7.51, 6.52], [5.46, 3.35, 2.2], [3.8, 2.61, 0.18], [3.49, 8.53, 2.76], [9.25, 0.18, 4.19], [5.65, 7.43, 7.91], [2.83, 2.01, 4.12], [8.52, 1.74, 1.38], [4.85, 6.54, 0.46], [1.23, 6.87, 8.31], [8.19, 7.03, 1.18], [0.71, 1.15, 4.1], [2.71, 8.6, 6.33], [3.68, 1.35, 1.02], [4.26, 4.31, 5.08], [1.24, 1.65, 1.29], [7.52, 4.67, 4.28], [4.15, 1.93, 4.53], [9.4, 0.79, 7.92], [0.92, 8.4, 2.49], [6.97, 5.3, 7.06], [9.48, 8.55, 3.57], [6.71, 5.69, 4.68], [6.05, 1.75, 9.05], [6.42, 6.77, 3.8], [8.04, 0.66, 4.73], [4.3, 4.93, 8.11], [8.29, 2.16, 4.74], [5.6, 7.75, 0.58], [2.94, 4.39, 4.61]], "H": [[6.99, 1.1, 2.7], [1.99, 3.4, 7.22], [9.15, 7.05, 5.82], [0.77, 8.82, 0.36], [4.94, 2.42, 2.35], [1.99, 7.62, 0.62], [3.73, 4.98, 7.19], [3.76, 8.42, 3.82], [6.26, 5.27, 1.28], [3.47, 1.53, 6.72], [3.01, 2.5, 8.97], [2.74, 8.36, 8.79], [6.73, 8.6, 2.21], [3.3, 7.49, 2.44], [7.59, 0.07, 7.34], [7.96, 7.77, 6.84], [1.33, 6.31, 1.63], [6.31, 1.75, 5.65], [5.83, 0.06, 6.62], [4.67, 0.98, 4.49], [3.89, 4.65, 2.86], [7.45, 6.39, 0.71]]}}, "density": {"method": "It's an input.", "g_per_cm3": 2.21}, "pressure": {"method": "The static pressure at that density, in r²SCAN+rVV10 by our DFT code.", "known_error": "It was within 1.5 GPa of VASP's in 19 films. It depends on the quench, and isn't a prediction of a deposited film's stress.", "gpa": 2.8}, "thermal_conductivity": {"method": "Calculated by the harmonic theory of Allen and Feldman, in r²SCAN+rVV10 without spin, by our plane-wave PAW DFT code. That relaxed the cell's atoms again at its volume, to 0.003 eV/Å, and found its force constants by perturbation theory, at 500 eV and the k-point (¼, ¼, ¼). They were interpolated to 4×4×4 wavevectors. The long-ranged forces of the Born charges are left out in this cell, where the filled and empty levels at that k-point, which may be a defect's, lie within 0.5 eV, and the levels there are smeared by 0.05 eV. A mode's diffusivity sums its couplings to the others by the heat flux, and we gave that sum's delta function a Gaussian's standard deviation of 2.6 meV, which is four spacings of the lower half of the modes. The modes have Bose–Einstein statistics, and the structure is frozen at every temperature. Anharmonicity, the long free paths of sound waves, any electrons' heat and a film's interfaces are left out.", "known_error": "It failed its check, and can read far too low. For 17 films of silicon nitride, silicon and carbon at room temperature, it gave a median 0.7 of the measured value, and 0.4 to 1.0 for eight in ten. It told them apart no better than one constant does. Hydrogenated silicon came out at a third of the measured value, and a bulk diamond-like carbon at under a tenth. Three carbon films read 0.8 to 1.5 at room temperature, and 0.4 to 0.9 at 100 K.", "cautions": ["Some of these results are doubtful; see the notes after them."], "at_300_k_w_per_m_k": 1.49, "along_x_y_and_z_at_300_k_w_per_m_k": [1.82, 1.89, 0.759], "by_temperature_w_per_m_k": {"100 K": 0.409, "150 K": 0.718, "200 K": 1.01, "250 K": 1.27, "300 K": 1.49, "400 K": 1.82, "500 K": 2.04, "600 K": 2.19}, "notes_on_the_results": {"cautions": ["In this cell, halving or doubling the Gaussian changes the value at 100 K by 19%."]}}, "run_times": ["r²SCAN+rVV10 relaxation, perturbation theory and Allen–Feldman sums in our DFT code (116 atoms): 378 s on 16 vCPUs (AMD EPYC)."]}